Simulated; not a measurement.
{"formula": "Na3VB6O13", "space_group": "P2_12_12_1", "property": "relaxed structure and ground state", "method": {"name": "rev-vdW-DF2", "program": "VASP 6.6.1", "in_general": "The crystal is relaxed with density functional theory in VASP, a plane-wave PAW code, using rev-vdW-DF2, a nonlocal van der Waals functional, with spin. DFT starts from a learned potential's guess (PET-MAD or PET-OMat) where that lies near the starting structure, and from the starting structure too where the guess goes far. A few collinear magnetic orders are tried wherever a moment survives, and the relaxation keeps the starting symmetry unless such an order lowers it. All this is at 0 K, for perfectly ordered crystals, without zero-point energy, spin–orbit coupling or a Hubbard U. VASP gives the energies, forces and stresses, and our own optimiser moves the atoms and the cell, with the stress corrected for the finite cutoff."}, "values": {"volume_Å3_per_atom": 10.67, "density_g_per_cm3": 2.66, "formation_energy_eV_per_atom": -2.485, "band_gap_eV": 3.39, "least_direct_gap_eV": 3.39, "magnetic_order": "none"}, "structure": {"cell": {"a": 7.674, "b": 10.236, "c": 12.499}, "sites": [["Na", "4a", 0.1326, 0.0036, 0.0185], ["Na", "4a", 0.2334, 0.2903, 0.2644], ["Na", "4a", 0.2434, 0.726, 0.2628], ["V", "4a", 0.0495, 0.9897, 0.7466], ["B", "4a", 0.0338, 0.6297, 0.0784], ["B", "4a", 0.0342, 0.3708, 0.0772], ["B", "4a", 0.0935, 0.0013, 0.2733], ["B", "4a", 0.1957, 0.2738, 0.5059], ["B", "4a", 0.1984, 0.7262, 0.5048], ["B", "4a", 0.2274, 0.5015, 0.9428], ["O", "4a", 0.0248, 0.8444, 0.8033], ["O", "4a", 0.0287, 0.1175, 0.3102], ["O", "4a", 0.0434, 0.1001, 0.8437], ["O", "4a", 0.0348, 0.8844, 0.313], ["O", "4a", 0.1058, 0.8401, 0.4969], ["O", "4a", 0.1136, 0.5004, 0.0423], ["O", "4a", 0.1135, 0.1567, 0.4913], ["O", "4a", 0.1224, 0.5182, 0.8447], ["O", "4a", 0.1535, 0.3857, 0.4488], ["O", "4a", 0.1671, 0.7289, 0.0765], ["O", "4a", 0.1709, 0.2736, 0.0801], ["O", "4a", 0.1733, 0.6209, 0.4368], ["O", "4a", 0.2249, 0.0013, 0.1972]], "relaxed_in": "rev-vdW-DF2", "starting_structure": "a measured one from the Crystallography Open Database", "before_relaxation": {"space_group": "P2_12_12_1", "cell": {"a": 7.736, "b": 10.188, "c": 12.57}, "sites": [["Na", "4a", 0.1306, 0.0018, 0.0246], ["Na", "4a", 0.2315, 0.2884, 0.2622], ["Na", "4a", 0.236, 0.721, 0.2615], ["V", "4a", 0.0479, 0.9927, 0.7483], ["B", "4a", 0.0315, 0.6298, 0.0751], ["B", "4a", 0.0324, 0.3701, 0.0746], ["B", "4a", 0.096, 0.0005, 0.2776], ["B", "4a", 0.1987, 0.2742, 0.5053], ["B", "4a", 0.1994, 0.726, 0.5051], ["B", "4a", 0.225, 0.5015, 0.9411], ["O", "4a", 0.0269, 0.8519, 0.8116], ["O", "4a", 0.0315, 0.117, 0.3147], ["O", "4a", 0.0365, 0.1083, 0.8386], ["O", "4a", 0.0358, 0.884, 0.3163], ["O", "4a", 0.108, 0.8393, 0.4981], ["O", "4a", 0.11, 0.4998, 0.0392], ["O", "4a", 0.1118, 0.1585, 0.4954], ["O", "4a", 0.124, 0.5103, 0.8428], ["O", "4a", 0.1614, 0.3841, 0.4459], ["O", "4a", 0.1652, 0.7283, 0.0754], ["O", "4a", 0.1669, 0.2728, 0.077], ["O", "4a", 0.1709, 0.6195, 0.4392], ["O", "4a", 0.2247, 0.0007, 0.2017]]}}, "measured": ["The calculation began from the structure of COD 4502270 (Fan et al., Crystal Growth & Design, 2009, doi:10.1021/cg900877h)."], "notes_on_the_results": {"notes": ["Relaxed Na₃VB₆O₁₃: space group P2_12_12_1, 92 atoms in the primitive cell, 10.67 Å³ per atom, 2.66 g/cm³", "Neighbours: Na1 has 8 O at 2.34 to 2.92 Å [1 more O at 3.25 Å]. Na2 has 7 O (6 at 2.36 to 2.58 and 1 at 2.96 Å) [1 more O at 3.08 Å]. Na3 has 8 O at 2.36 to 2.94 Å [1 more O at 3.32 Å]. V has 4 O (2 at 1.66, 1 at 1.77 and 1 at 1.84 Å) [VO₄ tetrahedron, uneven bonds, angles 104 to 118°]. B1, B2 and B6 have 4 O at 1.44 to 1.53 Å. B3, B4 and B5 have 3 O at 1.37 to 1.39 Å. O1 has 1 V at 1.66 Å and 2 Na at 2.36 and 2.42 Å. O2, O4, O9 and O12 have 2 B at 1.37 to 1.48 Å (121 to 124° apart) and 2 Na at 2.36 to 2.70 Å. O3 has 1 V at 1.66 Å and 3 Na (1 at 2.49, 1 at 2.62 and 1 at 2.96 Å). O5 and O7 have 2 B at 1.37 to 1.45 Å (127 to 128° apart) and 1 Na at 2.57 to 2.58 Å. O6 has 3 B (2 at 1.52 and 1 at 1.53 Å). O8 and O13 have 1 B at 1.39 to 1.48 Å, 1 V at 1.77 to 1.84 Å (B–O–V 117 to 157°) and 2 Na (1 at 2.34 to 2.47 and 1 at 2.89 to 2.94 Å). O10 and O11 have 2 B at 1.37 to 1.45 Å (121 to 123° apart) and 2 Na (1 at 2.36 to 2.40 and 1 at 2.88 to 2.92 Å). The shortest Na–B distance is 2.91 Å, Na–V 3.23 Å and Na–Na 3.73 Å.", "DFT ends in this structure both from the starting structure and from a learned potential's guess.", "Formation energy: −2.485 eV per atom, from bcc Na (space group Im-3m), bcc V (space group Im-3m), α-rhombohedral B (space group R-3m) and O₂ molecules.", "Magnetism: no moments survive from a start with parallel spins.", "Band gap (rev-vdW-DF2): 3.39 eV, direct, at Γ."]}, "run_times": {"this_calculation": ["The learned potential PET-OMat, first guess at the structure, which DFT may not use (92 atoms): 46 s on 4 vCPUs (AMD EPYC).", "VASP, rev-vdW-DF2 single point, 3 runs (92 atoms): from 13 min (8 k-points, spin-polarised, light settings) to 21 min (24 k-points) on 32 vCPUs, summing to 54 min.", "The learned potential PET-OMat, finite-difference Hessian to precondition DFT's relaxation, 2 runs (92 atoms): 42 to 45 s each on 4 vCPUs (AMD EPYC).", "VASP, rev-vdW-DF2 relaxation, 2 runs (92 atoms, 6 steps): 30 min (4 k-points) and 59 min (8 k-points) on 32 vCPUs.", "VASP, rev-vdW-DF2 single point with band energies (92 atoms, 12 k-points, bands at 49 k-points): 60 min on 32 vCPUs (Intel Xeon).", "Together these used 108 vCPU-hours."]}}